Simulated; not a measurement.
{"formula": "Mo3Sb7", "space_group": "Im-3m", "property": "sound speeds, the Debye temperature, and rough estimates of the thermal conductivity", "method": {"name": "Christoffel's equation for sound, starting from the crystal as relaxed in r²SCAN", "program": "dft", "run_in": "r²SCAN", "by_quantity": ["Debye temperature, longitudinal speed of sound, transverse speed of sound: r²SCAN, from the elastic constants"], "in_general": "The elastic constants, from strained cells in the ground state's own method, give the speeds and the Debye temperature. Cahill's model gives the conductivity of a glass, and Slack's formula a rough one for the crystal, with no scattering calculated and the anharmonicity guessed from Poisson's ratio. In our test on 51 measured crystals, with r²SCAN's elastic constants, Slack's was typically off by a factor of 2.6, either way. The ground state's own program gives the stresses. Our own scripts fit the elastic constants to them, and apply the published formulas."}, "structure": {"cell": {"a": 9.62}, "sites": [["Mo", "12e", 0.342, 0, 0], ["Sb", "12d", 0.25, 0, 0.5], ["Sb", "16f", 0.1607, 0.1607, 0.1607]], "relaxed_in": "r²SCAN", "starting_structure": "a calculated one from the Alexandria database"}, "values": {"longitudinal_sound_speed_of_a_polycrystal_in_km/s": 4.74, "shear_sound_speed_of_a_polycrystal_in_km/s": 2.58, "Debye_mean_of_the_sound_speeds_in_km/s": 2.87, "highest_sound_speed_in_any_direction_in_km/s": 4.89, "lowest_sound_speed_in_any_direction_in_km/s": 2.3, "acoustic_impedance_of_a_polycrystal_in_MRayl": 40.4, "Debye_temperature_from_the_elastic_constants_in_K": 304, "least_lattice_thermal_conductivity_at_300_K_by_Cahill's_model_in_W/(m_K)": 0.65, "lattice_thermal_conductivity_at_300_K_by_Slack's_formula_in_W/(m_K)": null}, "notes_on_the_results": {"notes": ["Sound, from the elastic constants by the DFT code's r²SCAN: in a polycrystal 4.74 km/s lengthwise and 2.58 in shear, from a bulk modulus of 116 GPa, a shear modulus of 56.5 GPa and a density of 8.51 g/cm³. Its acoustic impedance is 40.4 MRayl.", "The three waves' speeds in km/s are 4.55, 2.78 and 2.78 along a. Over all directions they range from 2.30 to 4.89.", "Debye temperature: 304 K, from a mean speed of 2.87 km/s, which is over the single crystal's directions and weights the slowest waves most.", "Cahill's model gives 0.65 W/(m K) at 300 K for the conductivity that its lattice would have as a glass, which is roughly the least that it could have.", "In r²SCAN it is a metal, whose electrons carry and scatter heat, so Slack's estimate is left out."]}, "run_times": {"this_calculation": ["r²SCAN relaxation in a fixed cell for the elastic constants, 2 runs (20 atoms, 8×8×8 k-mesh): 2.8 min (6 steps) and 9.0 min (7 steps) on 16 vCPUs."]}}